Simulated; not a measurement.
{"formula": "TlSbS2", "space_group": "P-1", "property": "relaxed structure and ground state", "method": {"name": "r²SCAN", "program": "dft", "spin_orbit_shift_from": {"band gap": "r²SCAN+SOC", "formation energy": "r²SCAN+SOC"}, "in_general": "The crystal is relaxed with density functional theory in a plane-wave PAW code, using r²SCAN, a meta-GGA functional, with spin. DFT starts from a learned potential's guess (PET-MAD or PET-OMat) where that lies near the starting structure, and from the starting structure too where the guess goes far. A few collinear magnetic orders are tried wherever a moment survives, and the relaxation keeps the starting symmetry unless such an order lowers it. All this is at 0 K, for perfectly ordered crystals, without zero-point energy, spin–orbit coupling, a Hubbard U or long-range dispersion forces."}, "values": {"volume_Å3_per_atom": 27.96, "density_g_per_cm3": 5.79, "formation_energy_eV_per_atom": -0.42, "cohesive_energy_eV_per_atom": 3.05, "band_gap_eV": 1.72, "least_direct_gap_eV": 1.73, "formation_energy_with_spin_orbit_eV_per_atom": -0.377, "band_gap_with_spin_orbit_eV": 1.65, "magnetic_order": "none"}, "structure": {"cell": {"a": 6.245, "b": 6.45, "c": 11.872, "alpha": 101.13, "beta": 97.42, "gamma": 104.02}, "sites": [["Tl", "2i", 0.0624, 0.3069, 0.1622], ["Tl", "2i", 0.4026, 0.7188, 0.5861], ["Sb", "2i", 0.0949, 0.2083, 0.6559], ["Sb", "2i", 0.4743, 0.791, 0.0952], ["S", "2i", 0.0855, 0.1815, 0.4059], ["S", "2i", 0.1273, 0.2057, 0.8792], ["S", "2i", 0.4866, 0.8165, 0.8631], ["S", "2i", 0.5059, 0.7862, 0.3255]], "relaxed_in": "r²SCAN", "starting_structure": "a measured one from the Crystallography Open Database", "before_relaxation": {"space_group": "P-1", "cell": {"a": 6.123, "b": 6.293, "c": 11.838, "alpha": 101.34, "beta": 98.39, "gamma": 103.21}, "sites": [["Tl", "2i", 0.0616, 0.3084, 0.1619], ["Tl", "2i", 0.3944, 0.7154, 0.582], ["Sb", "2i", 0.0961, 0.2163, 0.6583], ["Sb", "2i", 0.4641, 0.7844, 0.093], ["S", "2i", 0.088, 0.18, 0.4044], ["S", "2i", 0.132, 0.221, 0.8806], ["S", "2i", 0.485, 0.811, 0.8603], ["S", "2i", 0.499, 0.778, 0.3231]]}}, "measured": ["Measured at an unlisted temperature: a = 6.123 Å, b = 6.293 Å, c = 11.838 Å, α = 101.34°, β = 98.39° and γ = 103.21° (Rey et al., Acta Crystallographica C, 1983; COD 9007704). The relaxed volume is 4.9% larger. In the measured cell, the relaxed fractional coordinates put every atom within 0.10 Å of its measured place."], "notes_on_the_results": {"notes": ["Relaxed TlSbS₂: space group P-1, 16 atoms in the primitive cell, 27.96 Å³ per atom, 5.79 g/cm³", "Neighbours: Tl1 has 7 S at 3.14 to 3.71 Å. Tl2 has 6 S at 3.05 to 3.64 Å, 1 Sb at 3.69 Å and 1 Tl at 3.70 Å [1 more S at 3.76 Å]. Sb1 has 4 S at 2.42 to 2.93 Å and 1 Tl at 3.69 Å [SbS₄, with angles of 84 to 174°]. Sb2 has 4 S at 2.43 to 2.80 Å [SbS₄, with angles of 86 to 174°]. S1 has 2 Sb at 2.42 and 2.93 Å and 4 Tl at 3.09 to 3.64 Å. S2 and S4 have 2 Sb at 2.46 to 2.72 Å (92 to 94° apart) and 3 Tl at 3.05 to 3.71 Å. S3 has 2 Sb at 2.43 and 2.80 Å (94° apart) and 3 Tl (1 at 3.14, 1 at 3.18 and 1 at 3.29 Å). The shortest Sb–Sb distance is 3.73 Å.", "The strongest bonds, judged by their lengths, form layers, and the shortest contact between those is Tl–S at 3.62 Å.", "DFT ends in this structure both from the starting structure and from a learned potential's guess.", "Formation energy: −0.420 eV per atom, from hcp Tl (space group P6_3/mmc), rhombohedral Sb (space group R-3m) and orthorhombic S₈ (space group Fddd).", "Magnetism: no moments survive from a start with parallel spins.", "Band gap (r²SCAN): 1.72 eV, indirect, from a point near k = (−0.43, 0.17, 0.15) to a point near k = (0.42, −0.37, 0.25). At their nearest, the two edges' k-points lie 0.27 Å⁻¹ apart. The least direct gap is 1.73 eV, at a point near k = (−0.43, 0.14, 0.19). Here k is in the reciprocal axes of the conventional cell.", "Band gap in r²SCAN, with spin–orbit coupling: 1.65 eV, against 1.72 eV without it. With it the least direct gap is 1.67 eV.", "In r²SCAN the coupling raises the formation energy by 0.043 eV per atom, to −0.377."]}, "run_times": {"this_calculation": ["r²SCAN single point, 2 runs (16 atoms, 24 k-points, spin-polarised): 6 to 8 s each on 16 vCPUs (AMD EPYC).", "r²SCAN single point (16 atoms, 18 k-points): 6 s on 4 vCPUs (AMD EPYC).", "r²SCAN relaxation, 4 runs (16 atoms): from 6 s (18 k-points, 6 steps) to 30 s (100 k-points, 7 steps) on 16 vCPUs (AMD EPYC), summing to 54 s.", "r²SCAN single point with band energies, 3 runs (16 atoms, 24 k-points): from 8 s (bands at 60 k-points) to 15 s (bands at 108 k-points) on 16 vCPUs (AMD EPYC), summing to 34 s.", "r²SCAN+SOC single point with band energies (16 atoms, 18 k-points, bands at 16 k-points): 18 s on 16 vCPUs (AMD EPYC).", "Together these used 32 vCPU-minutes."]}}